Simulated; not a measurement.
{"material": "amorphous Sn₆₅In₂₆Al₉ oxide", "nominal_atomic_percent": {"Al": 3.19, "In": 9.2, "O": 64.6, "Sn": 23.01}, "how_its_cells_were_made": "The learned potential PET-MAD-S 1.6 cooled 6 melts of about 99 atoms (starting temperature 3400 to 3800 K) at 74 to 250 K/ps, with its pressure corrected to DFT's, to 45% of their starting temperature, and then to 300 K in a few ps. VASP, in r²SCAN+rVV10 without spin, then relaxed each glass's atoms and volume at 0 K. Springs kept the hot anions from pairing. So fast a quench leaves more disorder than a real glass has, and the composition may really crystallise or unmix.", "cells": 6, "density": {"method": "The volume that VASP's r²SCAN+rVV10 gave after the learned potential's quench.", "known_error": "It was 4% from the measured density (root mean square) in 45 oxide glasses and dense films.", "g_per_cm3": 6.4}, "thermal_conductivity": {"method": "Calculated by the harmonic theory of Allen and Feldman, in r²SCAN+rVV10 without spin, by our plane-wave PAW DFT code. That relaxed each cell's atoms again at its volume, to 0.003 eV/Å, and found its force constants by perturbation theory, at 500 eV and Γ. They were interpolated to 4×4×4 wavevectors, with the long-ranged forces of the Born charges. A mode's diffusivity sums its couplings to the others by the heat flux, and we gave that sum's delta function a Gaussian's standard deviation of 1.1 to 1.2 meV, which is four spacings of the lower half of the modes. The modes have Bose–Einstein statistics, and the structure is frozen at every temperature. Anharmonicity, the long free paths of sound waves, any electrons' heat and a film's interfaces are left out.", "known_error": "It usually reads low, and it failed its check on films. For about 55 bulk oxide glasses at room temperature, it gave a median 0.8 of the measured value, and 0.65 to 1.1 for eight in ten. About a quarter of those were measured as diffusivities, which we multiplied by our own heat capacities. For 19 oxide and nitride films the median was 0.8 too, but that range was 0.5 to 1.6, and it predicted the changes between one laboratory's films no better than assuming none. In–Zn and In–Ga–Zn oxides read 0.45 to 0.75, and no oxide of Hf or Zr could be checked. Other temperatures are nearly unchecked, and the cold values can be much lower still, as Si₃N₄'s was at 100 K.", "numerical_tests": "In tests on three to fourteen oxide cells each, other k-points, a higher cutoff or HSE06 moved the value at 300 K by under 2%. Twice the atoms moved Al₂O₃'s by 2%, and SiO₂'s by −1 ± 8%. VASP's force constants, with our own sum, agreed within 3% in two cells.", "at_300_k_w_per_m_k": 0.784, "its_standard_error_over_the_cells": 0.007, "by_cell_at_300_k_w_per_m_k": {"1": 0.778, "2": 0.768, "3": 0.792, "4": 0.764, "5": 0.812, "6": 0.791}, "thermal_diffusivity_at_300_k_mm2_per_s": 0.32, "by_temperature_w_per_m_k": {"100 K": 0.416, "150 K": 0.558, "200 K": 0.66, "250 K": 0.733, "300 K": 0.784, "400 K": 0.848, "500 K": 0.883, "600 K": 0.904}}, "minimum_thermal_conductivity": {"method": "Cahill and Pohl's formula, for comparison, with the speeds of sound from Voigt's averages of VASP's r²SCAN+rVV10 elastic constants. For those a learned potential proposed how the ions follow a strain.", "known_error": "For about 75 oxides and nitrides, the value at 300 K was a median 1.0 times the measured one, and 0.7 to 1.6 for eight in ten. Such cells' Young's moduli average about a fifth under the measured ones, so the speeds are probably a tenth low.", "longitudinal_and_transverse_speeds_km_per_s": [5.23, 2.65], "at_300_k_w_per_m_k": 0.95, "at_high_temperature_w_per_m_k": 1.1}, "thermodynamics": {"method": "Our harmonic sums over the same r²SCAN+rVV10 modes of our DFT code, at constant volume.", "known_error": "They weren't checked against measurements. They leave out anharmonicity, expansion, the glass transition and the configurational entropy.", "heat_capacity_j_per_g_k": {"100 K": 0.159, "150 K": 0.238, "200 K": 0.3, "250 K": 0.348, "300 K": 0.383, "400 K": 0.427, "500 K": 0.453, "600 K": 0.468}, "vibrational_entropy_at_300_k_j_per_k_and_mole_of_atoms": 19.7, "zero_point_energy_mev_per_atom": 68.6}, "vibrations": {"method": "Our sums over the same harmonic r²SCAN+rVV10 modes and Allen–Feldman diffusivities of our DFT code, with the cells pooled. A participation ratio is 1 where all atoms share a mode's energy equally.", "known_error": "They weren't checked against measurements. In four cells of various glasses, VASP's wavenumbers agreed within about 5 cm⁻¹ (root mean square). So small a cell describes the lowest band poorly, and overstates a localised mode's participation ratio.", "columns": ["per cent of the modes", "their mean diffusivity in mm²/s", "per cent of the conductivity at 300 K", "their mean participation ratio at Γ", "per cent of the infrared intensity at Γ, by the Born charges of every cell"], "by_wavenumber_per_cm": {"0 to 50": [1.5, 0.924, 5.7, 0.15, 0.2], "50 to 100": [7.3, 0.522, 15.5, 0.25, 1.0], "100 to 150": [9.9, 0.432, 17.2, 0.29, 2.0], "150 to 200": [9.5, 0.374, 13.9, 0.36, 3.5], "200 to 250": [9.2, 0.304, 10.6, 0.38, 6.6], "250 to 300": [7.6, 0.239, 6.6, 0.37, 7.5], "300 to 350": [6.3, 0.215, 4.6, 0.32, 8.2], "350 to 400": [5.6, 0.204, 3.6, 0.29, 9.1], "400 to 450": [6.3, 0.235, 4.4, 0.28, 10.5], "450 to 500": [6.6, 0.263, 4.7, 0.28, 13.2], "500 to 550": [6.3, 0.269, 4.3, 0.27, 11.0], "550 to 600": [5.8, 0.266, 3.5, 0.27, 8.1], "600 to 650": [5.2, 0.228, 2.4, 0.21, 6.6], "650 to 700": [4.8, 0.198, 1.8, 0.2, 4.8], "700 to 750": [4.1, 0.125, 0.8, 0.12, 3.3], "750 to 800": [2.4, 0.077, 0.3, 0.06, 2.4], "800 to 850": [1.2, 0.039, 0.1, 0.03, 1.1], "850 to 900": [0.3, 0.018, 0.0, 0.02, 0.6], "900 to 950": [0.1, 0.004, 0.0, 0.03, 0.1], "950 to 1000": [0.1, 0.015, 0.0, 0.02, 0.2]}}, "dielectric_response": {"method": "Perturbation theory in r²SCAN+rVV10 by our DFT code, on a shifted 2×2×2 mesh, with the ions' part from the harmonic modes at Γ. One soft mode can dominate that part in a cell, so these are medians over every cell.", "known_error": "These weren't themselves checked against measurements. In 356 oxide cells both constants were a median 2% above those of a method in VASP, whose static constant erred by about 25% against measured oxides. That one was 1.6 to 1.8 times too high for five of nine films with much La or Zr, and only 0.4 to 0.6 of the four highest measured constants, those of Nb₂O₅, SrTa₂O₆, LaLuO₃ and a bismuth borate.", "electronic_dielectric_constant": 4.24, "static_dielectric_constant": 14.8, "mean_born_charges_e": {"Al": 2.88, "In": 3.36, "O": -2.07, "Sn": 4.06}}, "notes_on_the_results": {"remarks": ["1 of the 6 melts showed Bragg peaks at first, and ended amorphous only when cooled again, faster."]}, "run_times": ["r²SCAN+rVV10 relaxation, perturbation theory with a field and Allen–Feldman sums in our DFT code, 6 runs (96 to 104 atoms): 618 to 710 s each on 16 vCPUs (AMD EPYC)."]}